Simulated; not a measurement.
{"formula": "MnPt", "space_group": "P4/mmm", "property": "relaxed structure and ground state", "method": {"name": "B3LYP", "program": "dft", "in_general": "The crystal is relaxed with density functional theory in a plane-wave PAW code, using B3LYP, a hybrid functional that was fitted to molecules, with a fifth of exact exchange, with spin. DFT starts from a learned potential's guess (PET-MAD or PET-OMat) where that lies near the starting structure, and from the starting structure too where the guess goes far. A few collinear magnetic orders are tried wherever a moment survives, and the relaxation keeps the starting symmetry unless such an order lowers it. All this is at 0 K, for perfectly ordered crystals, without zero-point energy, spin–orbit coupling, a Hubbard U or long-range dispersion forces. Here r²SCAN relaxes each crystal first and searches its magnetic orders. B3LYP then relaxes it again on a coarser k-mesh, and its energy is corrected to the usual mesh by the change that r²SCAN shows between the two. In HSE06, where we tested it, that leaves an error of about 2 meV per atom in an insulator, and up to 20 in a metal. Where both functionals give a crystal no moments and a gap of over 0.15 eV, and r²SCAN shows that the coarser mesh displaces its structure, that is corrected in the same way.", "caveats": ["In a magnetic alloy or element, B3LYP has several states of the d orbitals, and one of lower symmetry may lie below this one. In our tests in HSE06 one did in four of eight such metals, by 0.04 to 0.21 eV per atom. Opposed spins can themselves lower the symmetry and reach such a state, so the difference between the two orders may be off by as much."]}, "notes": ["In a magnetic alloy or element, B3LYP has several states of the d orbitals, and one of lower symmetry may lie below this one. In our tests in HSE06 one did in four of eight such metals, by 0.04 to 0.21 eV per atom. Opposed spins can themselves lower the symmetry and reach such a state, so the difference between the two orders may be off by as much.", "B3LYP began from r²SCAN's result, and ran on a coarser k-mesh. Its energy is corrected to the usual mesh by the change that r²SCAN shows between the two, which in a metal leaves it uncertain by 5 to 20 meV per atom."], "structure": {"cell": {"a": 2.921, "c": 3.684}, "sites": [["Mn", "1a", 0, 0, 0], ["Pt", "1d", 0.5, 0.5, 0.5]], "relaxed_in": "B3LYP", "starting_structure": "a measured one from the Crystallography Open Database", "before_relaxation": {"space_group": "P4/mmm", "cell": {"a": 2.83, "c": 3.66}, "sites": [["Mn", "1a", 0, 0, 0], ["Pt", "1d", 0.5, 0.5, 0.5]]}}, "values": {"volume_Å3_per_atom": 15.71, "density_g_per_cm3": 13.21, "formation_energy_eV_per_atom": -0.881, "band_gap_eV": 0.0, "magnetic_order": "antiferromagnetic", "net_spin_moment_μB_per_formula_unit": 0.0, "largest_atomic_spin_moment_μB": 4.27}, "measured": ["Measured at an unlisted temperature: a = 2.830 Å and c = 3.660 Å (Philosophical Magazine, Serie 8 10, 291, 1964; COD 1523307). The relaxed volume is 7.2% larger."], "notes_on_the_results": {"notes": ["Relaxed MnPt: space group P4/mmm, 2 atoms in the primitive cell, 15.71 Å³ per atom, 13.21 g/cm³", "Neighbours: Mn has 8 Pt at 2.77 Å and 4 Mn at 2.92 Å [cuboctahedron]. Pt has 8 Mn at 2.77 Å and 4 Pt at 2.92 Å [cuboctahedron].", "Formation energy: −0.881 eV per atom, from antiferromagnetic δ-Mn (space group Im-3m, not its usual form) and fcc Pt (space group Fm-3m, ferromagnetic in the lowest state that our search found in B3LYP, unlike the real metal).", "Magnetism: antiferromagnetic, with no net moment. Spins are opposed in all of the Mn–Mn pairs at 2.92 Å and in none at 3.68 Å. The spins form alternating (110) layers, 2.1 Å apart. The moments within atomic spheres, whose radii are about 0.4 of each atom's shortest bond and so grow with it, are Mn ±4.27 μB. r²SCAN searched the magnetic orders from 14 collinear starts, and its best with opposed spins was then relaxed in B3LYP, as were parallel spins. In B3LYP it lies 125 meV per Mn below them, give or take 40 on these k-meshes. In r²SCAN itself, the best order with opposed spins lies 185 meV per Mn below parallel spins.", "r²SCAN had relaxed the crystal to 14.69 Å³ per atom.", "Band gap (B3LYP): none, so it is a metal."]}, "run_times": {"this_calculation": ["r²SCAN single point, 22 runs (spin-polarised): from 5 s (2 atoms, 1,728 k-points) to 34 s (8 atoms, 432 k-points, light settings) on 4 vCPUs, summing to 5.3 min.", "r²SCAN relaxation, 3 runs (spin-polarised): from 11 s (4 atoms, 640 k-points, 5 steps) to 32 s (2 atoms, 2,880 k-points, 6 steps) on 4 vCPUs (Intel Xeon), summing to 67 s.", "r²SCAN relaxation, 3 runs (spin-polarised): from 6 s (4 atoms, 640 k-points, 7 steps) to 15 s (4 atoms, 3,528 k-points, 5 steps) on 16 vCPUs (Intel Xeon), summing to 29 s.", "r²SCAN single point (2 atoms, 1,728 k-points, spin-polarised, light settings): 8 s on 4 vCPUs (Intel Xeon).", "B3LYP single point, 4 runs (spin-polarised): from 1.8 min to 8.2 min (both of those: 4 atoms, 864 k-points) on 16 vCPUs, summing to 18 min.", "B3LYP relaxation, 2 runs (spin-polarised, 7 steps): 12 min (2 atoms, 1,728 k-points) and 14 min (4 atoms, 864 k-points) on 16 vCPUs.", "Together these used 12 vCPU-hours."]}}